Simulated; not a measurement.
{"formula": "KYb(CO3)2", "space_group": "C2/c", "property": "relaxed structure and formation energy", "method": {"name": "r²SCAN", "program": "our DFT code", "known_error": "On oxides and halides in our tests, it missed measured formation enthalpies by 0.07 eV per atom and volumes by 1% on average."}, "notes": ["A learned potential took the relaxation's first steps, and DFT finished it. No distortion of lower symmetry was looked for, except any that an order of spins or orbitals brings, so the crystal may be unstable against one.", "The values with spin–orbit coupling rest on a further run, with no atom moved and the spins started along c. All the others leave it out. In our tests on six compounds, our DFT code and VASP differed by 0.01 eV per atom on average in the coupling's effect on the formation energy.", "The hull is built from a list of measured and predicted phases of these elements, in the same method. Most of those were relaxed by a learned potential and then loosely by DFT, which in a few left the potential's cell as it was.", "A label such as O1 counts that element's sites, in the structure's order.", "The formation energy is relative to bcc K, fcc Yb, graphite and O₂ molecules.", "Our list of phases has no other structure of this formula, so none was compared.", "r²SCAN binds trivalent Yb too weakly, by about 0.6 eV for each Yb atom beyond its usual error, and divalent YbCl₂ by 0.4, in our tests against measurement. It also puts Yb's filled 4f levels too high, which narrows the gap of a compound of divalent Yb or closes it.", "Beside the open 4f shell of trivalent Ce, Eu or Yb, the gap in r²SCAN usually opens at the 4f levels, and was 4 to 8 times too narrow in our tests on five oxides.", "r²SCAN can choose the wrong magnetic order, or give one to a crystal that really has none."], "caution": "Some of these results are doubtful; see the notes after them.", "values": {"formation_energy_eV_per_atom": -2.196, "energy_above_hull_meV_per_atom": 0, "cohesive_energy_eV_per_atom": 5.71, "band_gap_eV": 0.56, "gap_is_direct": false, "least_direct_gap_eV": 0.65, "density_g_per_cm3": 4.35, "volume_Å3_per_atom": 12.67, "magnetic_order": "ferromagnetic", "kind_of_order_is_decided_in_this_method": false, "net_moment_μB_per_formula_unit": 1.0, "formation_energy_with_spin_orbit_eV_per_atom": -2.208, "band_gap_with_spin_orbit_eV": 0.53, "dimensions_of_bonding": 3, "is_polar": false, "nearest_neighbours_Å": {"C–O": 1.26, "Yb–O": 2.25, "K–O": 2.75}, "neighbours": {"K": "10 O at 2.75 to 3.23 Å [2 more O at 3.66 Å]", "Yb": "8 O at 2.25 to 2.42 Å", "C": "3 O (1 at 1.26, 1 at 1.28 and 1 at 1.31 Å)", "O1": "1 C at 1.31 Å, 2 Yb at 2.28 and 2.42 Å and 1 K at 2.83 Å", "O2": "1 C at 1.26 Å, 1 Yb at 2.25 Å and 2 K at 3.02 and 3.23 Å", "O3": "1 C at 1.28 Å, 1 Yb at 2.37 Å and 2 K at 2.75 and 2.77 Å"}, "shortest_distances_of_other_pairs_Å": {"K–C": 3.07, "Yb–Yb": 3.84}, "lowest_mixture_of_other_formulas": [{"formula": "K2C2O5", "space_group": "P2_1", "share_of_atoms": 0.45, "formation_energy_eV_per_atom": -1.768, "structure_is_from": "our own calculations"}, {"formula": "Yb2O2(CO3)", "space_group": "Cmcm", "share_of_atoms": 0.4, "formation_energy_eV_per_atom": -2.774, "structure_is_by_analogy": true}, {"formula": "CO2", "space_group": "Pa-3", "share_of_atoms": 0.15, "formation_energy_eV_per_atom": -1.365, "structure_is_from": "the Materials Project"}], "energy_above_that_mixture_meV_per_atom": -87}, "structure": {"cell": {"a": 8.372, "b": 9.444, "c": 6.835, "beta": 110.31}, "sites": [["K", "4e", 0, 0.1235, 0.25], ["Yb", "4e", 0, 0.5926, 0.25], ["C", "8f", 0.232, 0.3763, 0.2538], ["O", "8f", 0.0836, 0.3836, 0.104], ["O", "8f", 0.1727, 0.2302, 0.727], ["O", "8f", 0.2309, 0.0196, 0.6184]], "relaxed_in": "r²SCAN", "before_relaxation": {"source": "a calculated one from the Materials Project", "space_group": "C2/c", "cell": {"a": 8.467, "b": 9.923, "c": 7.078, "beta": 110.41}, "sites": [["K", "4e", 0, 0.1278, 0.25], ["Yb", "4e", 0, 0.5939, 0.25], ["C", "8f", 0.2317, 0.3743, 0.248], ["O", "8f", 0.0884, 0.3813, 0.0996], ["O", "8f", 0.1804, 0.2339, 0.7211], ["O", "8f", 0.2222, 0.0231, 0.6343]]}}, "notes_on_the_results": {"notes": ["The lowest orders that were compared lie within 1 meV per magnetic atom of each other, so in this method the crystal would order only below about 10 K, if at all, unless other pairs of spins couple more strongly.", "Through its 8 O, Yb shares edges with 2 Yb and 2 C, and corners with 4 C. Through its 3 O, C shares an edge with 1 Yb, and corners with 2 Yb. That count leaves out K.", "The magnetic order is undecided, since the lowest states are too close to rank with confidence.", "The band gap is indirect, from Γ to a point near k = (0, 0.78, 0). Both edges of the gap belong to the minority spin. The least direct gap within one spin lies at a point near k = (0.32, 0, −0.37). Here k is in the reciprocal axes of the conventional cell."]}, "run_times": {"relaxation_and_ground_state": ["Our DFT code, r²SCAN single point, 2 runs (20 atoms): 25 s (84 k-points, light settings) and 58 s (45 k-points, spin-polarised) on 4 vCPUs (AMD EPYC).", "Our DFT code, r²SCAN single point, 18 runs (spin-polarised): from 14 s (20 atoms, 84 k-points, light settings) to 1.7 min (40 atoms, 100 k-points) on 16 vCPUs (AMD EPYC), summing to 11 min.", "Our DFT code, r²SCAN relaxation (20 atoms, 84 k-points, spin-polarised, 14 steps): 3.6 min on 16 vCPUs (AMD EPYC).", "Our DFT code, r²SCAN single point with band energies, 3 runs (20 atoms, spin-polarised): from 26 s (45 k-points, bands at 18 k-points) to 91 s (200 k-points, bands at 171 k-points) on 16 vCPUs (AMD EPYC), summing to 3.0 min.", "Our DFT code, r²SCAN+SOC single point with band energies (20 atoms, 45 k-points, bands at 18 k-points): 2.9 min on 16 vCPUs (AMD EPYC).", "Together these used 5.6 vCPU-hours."]}}